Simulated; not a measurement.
{"formula": "MgAu2Zn2", "space_group": "I4/mmm", "property": "plasma frequency and Fermi velocity", "method": {"name": "r²SCAN", "program": "The DFT code and BoltzTraP2 26.3.1", "known_error": "In our tests on 28 metals, its plasma frequencies missed the measured ones by 13% in the median and were mostly too high, most of all in the magnets Fe and FeSn, at 1.7 and 2.6 times the measured."}, "notes": ["BoltzTraP2 interpolated the bands from 212 irreducible k-points. The sums over the Fermi surface are at 300 K, without spin–orbit coupling. The plasma frequency is Drude's, unscreened. All electrons are taken to have one mean free path λ, which isn't calculated. Correlations that make electrons heavier are left out."], "structure": {"cell": {"a": 3.625, "c": 13.253}, "sites": [["Mg", "2a", 0, 0, 0], ["Au", "4e", 0, 0, 0.3971], ["Zn", "4d", 0, 0.5, 0.25]], "relaxed_in": "r²SCAN", "starting_structure": "a calculated one from the Alexandria database"}, "values": {"plasma_frequency_eV": 6.92, "rms_fermi_velocity_1e5_m_per_s": 10.9, "resistivity_times_mean_free_path_1e-16_ohm_m2": 11.6, "lowest_plasma_frequency_eV": 6.71, "highest_plasma_frequency_eV": 7.32, "resistivity_times_mean_free_path_along_best_axis_1e-16_ohm_m2": 9.76, "resistivity_times_mean_free_path_along_worst_axis_1e-16_ohm_m2": 12.8}, "ground_state": {"method": "r²SCAN", "program": "dft", "energy_above_hull_meV_per_atom": 36, "magnetic_order": "none"}, "notes_on_the_results": {"notes": ["The plasma frequency is 6.71 eV in the ab plane and 7.32 along c, with a root mean square of 6.92. On their own k-mesh, these sums have 0.27 states per eV and atom at the Fermi level.", "The resistivity times λ is 12.8 × 10⁻¹⁶ Ω m² in the ab plane and 9.76 along c, with a harmonic mean of 11.6."]}, "run_times": {"this_property": ["r²SCAN single point with band energies, 3 runs (5 atoms, 512 k-points): from 7 s (bands at 100 k-points) to 19 s (bands at 320 k-points) on 4 vCPUs (AMD EPYC), summing to 40 s.", "BoltzTraP2, band interpolation and Boltzmann transport, 2 runs (5 atoms, 5 bands): 14 s (212 irreducible k-points) and 16 s (100 irreducible k-points) on 4 vCPUs (AMD EPYC).", "Together these used 4.7 vCPU-minutes."]}}